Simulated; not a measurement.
{"series": "Ag in the voids of amorphous W–N", "what_changes": "the share of N", "about": "These values are gathered from the members' own records, and the series may have further members that aren't given here. A pair of members is compared in the methods that have both. The methods disagree on it if two put it in opposite orders, each by more than any stated margin, and it's otherwise too close to tell if one is within that margin. Signs are counted likewise. A percentage is null where the mean size is within the margin. Agreement between methods doesn't show that they're right.", "quantities": [{"quantity": "the mean solution energy of an extra atom that was put into a void, against its element, in eV", "methods_and_checks": ["Plane-wave PAW DFT, on paths that a learned potential proposed, in cells of 100 to 120 atoms that learned potentials quenched. The other methods are single points on them, and PBEsol's and RPBE's are scaled to their own volumes. This missed its check. It rests on three loose measurements of Cu's activation energy, with a mark of 25% on average. The last probably includes the energy of solution, and our mean top over the element is 58% under it. We found no value that we could use for amorphous Ta–N, Ta–Si–N, Ti–Si–N, W–N or a carbide. In 32 scored cases in metallic glasses the same barrier was on average 53% off, and too low in all. So these single hops' barriers and rates shouldn't be taken for those of long-range diffusion. No solution energy was checked. Sites differ, so in nitrides and carbides a case's mean solution energy has a standard error of about 0.24 eV (34% of its typical size), and its mean barrier one of 0.23 eV (18%). In other hosts those are 0.16 eV (26%) and 0.18 eV (16%)."], "members": [{"member": "amorphous W₄N", "note": "Its record has doubts on 1 of 6 places.", "r²SCAN": 1.88, "PBEsol": 1.59, "RPBE": 1.83}, {"member": "amorphous W₂N", "note": "Its record has doubts on 3 of 6 places.", "r²SCAN": 1.22, "PBEsol": 1.0, "RPBE": 1.28}, {"member": "amorphous WN", "note": "Its record has doubts on 3 of 6 places.", "r²SCAN": 1.87, "PBEsol": 1.57, "RPBE": 2.06}], "agreement": {"margin": 0.05, "all methods": {"on_each_member's_sign": {"agree": 3, "disagree": 0}, "on_each_pair's_order": {"agree": 2, "disagree": 0, "too_close_to_tell": 1}}, "PBEsol against r²SCAN": {"on_each_member's_sign": {"agree": 3, "disagree": 0}, "on_each_pair's_order": {"agree": 2, "disagree": 0, "too_close_to_tell": 1}, "mean_difference": -0.27, "mean_absolute_difference_as_percent_of_the_mean_size": 16.3, "mean_absolute_difference_in_changes_between_members_as_percent_of_their_mean_size": 12.1}, "RPBE against r²SCAN": {"on_each_member's_sign": {"agree": 3, "disagree": 0}, "on_each_pair's_order": {"agree": 2, "disagree": 0, "too_close_to_tell": 1}, "mean_difference": 0.0667, "mean_absolute_difference_as_percent_of_the_mean_size": 6.0, "mean_absolute_difference_in_changes_between_members_as_percent_of_their_mean_size": 36.4}}}, {"quantity": "the mean barrier of the lowest single hop that was found from where it came to rest, in eV", "methods_and_checks": ["Plane-wave PAW DFT, on paths that a learned potential proposed, in cells of 100 to 120 atoms that learned potentials quenched. The other methods are single points on them, and PBEsol's and RPBE's are scaled to their own volumes. This missed its check. It rests on three loose measurements of Cu's activation energy, with a mark of 25% on average. The last probably includes the energy of solution, and our mean top over the element is 58% under it. We found no value that we could use for amorphous Ta–N, Ta–Si–N, Ti–Si–N, W–N or a carbide. In 32 scored cases in metallic glasses the same barrier was on average 53% off, and too low in all. So these single hops' barriers and rates shouldn't be taken for those of long-range diffusion. No solution energy was checked. Sites differ, so in nitrides and carbides a case's mean solution energy has a standard error of about 0.24 eV (34% of its typical size), and its mean barrier one of 0.23 eV (18%). In other hosts those are 0.16 eV (26%) and 0.18 eV (16%)."], "members": [{"member": "amorphous W₄N", "note": "Its record has doubts on 1 of 6 places.", "PBEsol": 2.43, "RPBE": 2.33}, {"member": "amorphous W₂N", "note": "Its record has doubts on 3 of 6 places.", "r²SCAN": 1.72, "PBEsol": 1.59, "RPBE": 1.58}, {"member": "amorphous WN", "note": "Its record has doubts on 3 of 6 places.", "r²SCAN": 1.32, "PBEsol": 1.27, "RPBE": 1.16}]}, {"quantity": "the mean energy at that hop's top, against the guest's element, in eV", "methods_and_checks": ["Plane-wave PAW DFT, on paths that a learned potential proposed, in cells of 100 to 120 atoms that learned potentials quenched. The other methods are single points on them, and PBEsol's and RPBE's are scaled to their own volumes. This missed its check. It rests on three loose measurements of Cu's activation energy, with a mark of 25% on average. The last probably includes the energy of solution, and our mean top over the element is 58% under it. We found no value that we could use for amorphous Ta–N, Ta–Si–N, Ti–Si–N, W–N or a carbide. In 32 scored cases in metallic glasses the same barrier was on average 53% off, and too low in all. So these single hops' barriers and rates shouldn't be taken for those of long-range diffusion. No solution energy was checked. Sites differ, so in nitrides and carbides a case's mean solution energy has a standard error of about 0.24 eV (34% of its typical size), and its mean barrier one of 0.23 eV (18%). In other hosts those are 0.16 eV (26%) and 0.18 eV (16%)."], "members": [{"member": "amorphous W₄N", "note": "Its record has doubts on 1 of 6 places.", "r²SCAN": 4.36, "PBEsol": 4.02, "RPBE": 4.17}, {"member": "amorphous W₂N", "note": "Its record has doubts on 3 of 6 places.", "r²SCAN": 2.94, "PBEsol": 2.59, "RPBE": 2.86}, {"member": "amorphous WN", "note": "Its record has doubts on 3 of 6 places.", "r²SCAN": 3.19, "PBEsol": 2.84, "RPBE": 3.21}], "agreement": {"margin": 0.05, "all methods": {"on_each_member's_sign": {"agree": 3, "disagree": 0}, "on_each_pair's_order": {"agree": 3, "disagree": 0}}, "PBEsol against r²SCAN": {"on_each_member's_sign": {"agree": 3, "disagree": 0}, "on_each_pair's_order": {"agree": 3, "disagree": 0}, "mean_difference": -0.347, "mean_absolute_difference_as_percent_of_the_mean_size": 9.9, "mean_absolute_difference_in_changes_between_members_as_percent_of_their_mean_size": 0.7}, "RPBE against r²SCAN": {"on_each_member's_sign": {"agree": 3, "disagree": 0}, "on_each_pair's_order": {"agree": 3, "disagree": 0}, "mean_difference": -0.0833, "mean_absolute_difference_as_percent_of_the_mean_size": 2.8, "mean_absolute_difference_in_changes_between_members_as_percent_of_their_mean_size": 14.8}}}]}